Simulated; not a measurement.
{"formula": "Sr2In3Al", "space_group": "Cm", "property": "optical response and colour of a metal", "method": {"name": "r²SCAN", "program": "dft", "known_error": "In our tests on 21 metals, its reflectance near 633 nm missed the measured one by 4 percentage points in the median, but by 19 to 28 in copper, TiN and AuAl₂, and in an earlier test by 38 in VN."}, "notes": ["The spectrum is that of independent particles, without local fields or spin–orbit coupling. The free electrons' damping isn't calculated, but taken as 0.1 eV. The transitions between bands are smeared by 0.1 eV, and their lifetimes, which would smooth peaks and dips, are left out.", "A reflectance is a flat surface's at normal incidence, and the colour is that of its mirror reflection in daylight. They and ε are means over polarisations. The film is free-standing and has that mean ε, and the sunlight is AM1.5G. The sphere is far smaller than the wavelength, and a value for a range is a mean over photon energy.", "The lowest plasmon is taken as the first energy at which ε₁ rises through zero with an ε₂ under 2, or under 5 if that zero is sharp. The strongest peak of energy loss can lie far higher. Over 8 eV ε₁ often grazes zero, so the plasmon can be many eV wide, and another zero could have counted. Its energy hasn't been tested against measurement."], "caution": "The crystal's structure or ground state is in some doubt; see the notes after the results.", "structure": {"cell": {"a": 11.653, "b": 5.027, "c": 8.132, "beta": 133.9}, "sites": [["Sr", "2a", 0, 0, 0], ["Sr", "2a", 0.0887, 0, 0.5905], ["In", "2a", 0.3757, 0, 0.5647], ["In", "2a", 0.3933, 0, 0.1974], ["In", "2a", 0.706, 0, 0.0261], ["Al", "2a", 0.7081, 0, 0.3912]], "relaxed_in": "r²SCAN", "starting_structure": "a calculated one from the Alexandria database"}, "values": {"unscreened_plasma_energy_of_free_electrons_eV": 2.72, "least_unscreened_plasma_energy_over_polarisations_eV": 2.18, "polarisation_of_plasmon_and_onset": "in the direction in which the crystal conducts best", "lowest_plasmon_eV": 11.14, "interband_onset_eV": null, "reflectance_percent": {"450 nm": 62, "550 nm": 63, "633 nm": 58, "650 nm": 57}, "permittivity_at_633_nm": {"ε1": 7.0, "ε2": 31}, "interband_ε2": {"0.5 eV": 27, "0.75 eV": 27, "1 eV": 29, "1.25 eV": 27, "1.5 eV": 26, "2 eV": 31, "3 eV": 16, "5 eV": 3.5}, "colour_CIELAB": {"L*": 83, "a*": -3, "b*": 0, "C*": 3}, "sunlight_absorbed_by_an_opaque_piece_percent": 42, "daylight_through_a_10_nm_film_percent": 14, "width_of_hyperbolic_range_eV": 0.0, "absorption_of_a_small_sphere_in_water_um2_per_um3": {"400 to 700 nm": 11, "700 to 1350 nm": 3.9}, "mean_interband_ε2_from_800_to_2500_nm": 27}, "ground_state": {"method": "r²SCAN", "program": "dft", "energy_above_hull_meV_per_atom": 21, "magnetic_order": "none"}, "notes_on_the_results": {"notes": ["The free electrons' plasma energy is 2.72 eV (3.2 along b, 2.6 at 32° from a and 2.2 at 12° from c). The plasmon is given for light polarised in the direction in which the crystal conducts best. That polarisation's ε₁ first rises through zero at 0.59 eV, but with an ε₂ of 42 that is too damped to count as a plasmon. The lowest zero that is sharp, or has little loss, is the plasmon at 11.14 eV.", "Up to 8 eV, the mean ε₂ of the transitions between bands has local peaks of 30 at 0.9 eV and 33 at 2.1 eV. For light polarised in the direction in which the crystal conducts best, the ε₂ of the transitions between bands is already over 1 at 0.3 eV, the lowest energy that is looked at, so no onset is given. A clear window, in which it stays under 1 just above the plasmon, is looked for only where the plasmon lies under 5 eV.", "At 633 nm, depending on the polarisation, the reflectance runs from 56 to 59%, a contrast of 2 points by the unrounded values.", "The absorption of a small sphere of it in water has no strong, clear peak between 0.5 and 5 eV, but rises to 151 μm² per μm³ by 5 eV. The sphere's plasmon needs ε₁ near −3.5 and a small ε₂.", "From 0.35 eV to 0.58 eV, ε₁ is negative for one polarisation and positive for another, and that is the widest of several such stretches. But to count as hyperbolic it has to be larger in size than ε₂ in both, and no such range is 0.05 eV wide. Within that stretch it comes nearest at 0.40 eV, where ε is −19 + 57i along b and 9.6 + 30i at 62° from c.", "The remaining notes are on the crystal's structure and ground state.", "Another structure of this formula, one from the Materials Project in space group P3m1, lies 5 meV per atom below the crystal."]}, "run_times": {"this_property": ["r²SCAN single point with independent-particle optics (6 atoms, 360 k-points, 90 bands, k·p interpolation between the k-points): 2.4 min on 4 vCPUs (AMD EPYC)."]}}